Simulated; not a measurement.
{"formula": "Si2BP", "space_group": "I-42d", "property": "relaxed structure and formation energy", "method": {"name": "r²SCAN", "program": "dft", "known_error": "On compounds other than oxides and halides in our tests, it missed measured formation enthalpies by 0.06 eV per atom and volumes by 1.6% on average."}, "notes": ["A learned potential took the relaxation's first steps, and DFT finished it. No distortion of lower symmetry was looked for, except any that an order of spins or orbitals brings, so the crystal may be unstable against one.", "The hull is built from a list of measured and predicted phases of these elements, in the same method. Most of those were relaxed by a learned potential and then loosely by DFT, which in a few left the potential's cell as it was.", "Our list of phases has no other structure of this formula, so none was compared."], "caution": "Some of these results are doubtful; see the notes after them.", "values": {"formation_energy_eV_per_atom": -0.204, "energy_above_hull_meV_per_atom": 38, "cohesive_energy_eV_per_atom": 4.93, "band_gap_eV": 0.55, "gap_is_direct": true, "least_direct_gap_eV": 0.55, "density_g_per_cm3": 2.67, "volume_Å3_per_atom": 15.2, "magnetic_order": "none", "dimensions_of_bonding": 3, "is_polar": false, "nearest_neighbours_Å": {"Si–B": 2.01, "Si–P": 2.29}, "neighbours": {"Si": "2 B at 2.01 Å (121° apart) and 2 P at 2.29 Å [SiB₂P₂ tetrahedron, angles 99 to 121°]", "B": "4 Si at 2.01 Å", "P": "4 Si at 2.29 Å"}, "shortest_distances_of_other_pairs_Å": {"Si–Si": 3.19}, "lowest_mixture_of_other_formulas": [{"formula": "BP", "space_group": "F-43m", "share_of_atoms": 0.5, "formation_energy_eV_per_atom": -0.484, "structure_is_from": "the Materials Project"}, {"formula": "Si", "share_of_atoms": 0.5}], "energy_above_that_mixture_meV_per_atom": 38}, "structure": {"cell": {"a": 4.966, "c": 9.863}, "sites": [["Si", "8d", 0.2011, 0.25, 0.125], ["B", "4a", 0, 0, 0], ["P", "4b", 0, 0, 0.5]], "relaxed_in": "r²SCAN", "before_relaxation": {"source": "a calculated one from the Alexandria database", "space_group": "I-42d", "cell": {"a": 4.986, "c": 9.902}, "sites": [["Si", "8d", 0.2006, 0.25, 0.125], ["B", "4a", 0, 0, 0], ["P", "4b", 0, 0, 0.5]]}}, "notes_on_the_results": {"notes": ["With a gap as narrow as this crystal's, r²SCAN can put the wrong valley lowest, as it does in Ge.", "The formation energy is relative to diamond Si, α-rhombohedral B and black P (measured enthalpies start from red P or else from white P, which lies higher).", "No moments survive from a start with parallel spins.", "The band gap is direct, at Γ.", "At its size, the gap in r²SCAN is typically 20 to 40% too narrow, by our tests, and can be under half the real one."]}, "run_times": {"relaxation_and_ground_state": ["r²SCAN single point, 2 runs (8 atoms): 4 s (400 k-points) and 6 s (75 k-points, spin-polarised) on 4 vCPUs (AMD EPYC).", "r²SCAN relaxation (8 atoms, 147 k-points, 5 steps): 9 s on 4 vCPUs (AMD EPYC).", "r²SCAN single point with band energies, 5 runs (8 atoms, 200 k-points): from 3 s (bands at 10 k-points) to 9 s (bands at 112 k-points) on 4 vCPUs (AMD EPYC), summing to 22 s.", "Together these used 2.7 vCPU-minutes."]}}